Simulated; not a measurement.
{"formula": "Sm3TlC", "space_group": "Pm-3m", "property": "phonon-limited electrical resistivity", "method": {"name": "An attempt at harmonic phonons and their coupling to the electrons by linear response in r²SCAN, without spin–orbit coupling", "program": "our DFT code", "known_error": "In our tests, several metals that have been made had an imaginary phonon in PBEsol, and of the 48 that didn't, three had one in r²SCAN."}, "notes": ["The remaining notes are on the crystal's structure and ground state.", "Sm is calculated as trivalent, with its 4f electrons held in the core, so their moment and levels are left out. Its PAW file is pslibrary's, regenerated with an added f projector that was set by agreement with VASP.", "The ground state's values with spin–orbit coupling are our DFT code's without it, plus the changes that VASP finds in r²SCAN, since our DFT code can't add it with our PAW files that hold 4f electrons in the core."], "caution": "The crystal's structure or ground state is in some doubt; see the notes after the results.", "values": {"resistivity_300K_microohm_cm": null}, "structure": {"cell": {"a": 5.039}, "sites": [["Sm", "3c", 0, 0.5, 0.5], ["Tl", "1a", 0, 0, 0], ["C", "1b", 0.5, 0.5, 0.5]], "relaxed_in": "r²SCAN", "starting_structure": "a calculated one from the Materials Project"}, "ground_state": {"method": "r²SCAN", "program": "our DFT code", "energy_above_hull_meV_per_atom": 0, "magnetic_order_without_4f_moments": "none"}, "notes_on_the_results": {"notes": ["No value is given. In r²SCAN it has an imaginary harmonic phonon, of 2.4i meV at q = (0.5, 0.5, 0.5) in the reciprocal axes of the cell that is given. The crystal may distort, or be held by its atoms' own motion, or the functional may be wrong. A mode this small can also come from too few k-points. Over the three modes of that frequency, Sm has 100% of the atoms' mean square displacement. Of the mean square motion between Sm and its nearest neighbours (C), nearly all is across the bonds. There were 2 runs, in which the phonons' mesh, the k-points and the Fermi surface's mesh stood for supercells of the following widths. At 15, 30 and 81 Å, some phonons came out imaginary between the calculated wavevectors. At 17, 35 and 105 Å, a calculated phonon was imaginary, at 2.4i meV. Spin–orbit coupling is left out, which may matter with Tl.", "The remaining notes are on the crystal's structure and ground state.", "The ground state's bands, in r²SCAN, touch or overlap only slightly, and that functional can close a real gap."]}, "run_times": {"this_property": ["Our DFT code, r²SCAN single point, 2 runs (5 atoms): 4 s (5×5×5 k-mesh) and 7 s (686 k-points) on 4 vCPUs (Intel Xeon).", "Our DFT code, r²SCAN relaxation (5 atoms, 500 k-points, 2 steps): 8 s on 4 vCPUs (Intel Xeon).", "Our DFT code, r²SCAN DFPT electron–phonon coupling with its ground state, Boltzmann resistivity and Eliashberg equations, completed despite an imaginary phonon (5 atoms, 6×6×6 k-mesh, 3×3×3 q-mesh, 16×16×16 fine k- and q-mesh): 10 min on 32 vCPUs (Intel Xeon).", "Our DFT code, r²SCAN DFPT electron–phonon coupling with its ground state, Boltzmann resistivity and Eliashberg equations, completed despite an imaginary phonon (5 atoms, 256 k-points, 32-point q-mesh, 6,912-point fine k- and q-mesh): 8.5 min on 16 vCPUs (AMD EPYC).", "Together these used 7.6 vCPU-hours."]}}